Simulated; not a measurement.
{"material": "HfO2 with Be on 6.25% of the cation sites and compensating vacancies on 3.12% of the O sites, stress-free", "series": ["HfO2 with 2 X on cation sites and 2 anion vacancies, in a cell of 32 formula units, stress-free: the element X changes", "Fluorite oxides with 2 Be on cation sites and 2 anion vacancies, in a cell of 32 formula units, stress-free: the host changes", "HfO2 with n Be on cation sites and n anion vacancies, in a cell of 32 formula units, stress-free: the number n changes"], "method": "Plane-wave PAW DFT in our DFT code, with static nuclei, in a neutral periodic cell of 32 formula units, Hf30Be2O62. Structures were searched with the learned potential PET-MAD, which also proposed the steps, and relaxed on r²SCAN+rVV10's forces at the k-point (¼, ¼, ¼). Values in r²SCAN, PBEsol and LDA are each relaxed again in that functional, on its own lattice, and HSE06's are single points on the r²SCAN+rVV10 structures. Energies, gaps and charges are taken on four k-points that include Γ, after a search for lower electronic states, which also tries spin in the main method, and in the others if the gap is narrow. A gap is between the last filled and the first empty level there, a defect's included. The smooth cutoff is centred at 570 eV, or 510 eV in HSE06. The cell's edges are free and its angles held, but for the monoclinic phase's own. The polar phase's long axis is a, its polar and spacer layers alternate along b, and its polar axis is c. Space groups are those of the pure oxides. Each phase was tested for a plateau by relaxing its atoms further, towards 0.001 eV/Å, and then its cell if they moved, and any fall of over 0.5 meV per formula unit was kept. The cations are in one fixed quasi-random arrangement. Coordinations are Hoppe's effective ones, with their weighted bond lengths. PET-MAD tried each compensating vacancy or guest anion on each site in turn, separately in each stress-free phase. With several such vacancies that reaches only a few of their arrangements, so a phase's lowest one may lie several to tens of meV per formula unit under the one that is given. The search for the tetragonal phase leans against forms in which Hf and Zr lose their eighth bond, and of two searches for a sevenfold phase, one that keeps it whole is preferred to one that half collapses. Two cells' levels are lined up by the mean electrostatic potential at their O atoms. There is no vibrational, surface or interface energy.", "known_errors": ["The checks against measurements give mean differences, for r²SCAN+rVV10 unless another method is named. Our marks were set beforehand. A value's is in brackets, and changes between compositions or stresses have to be within 50% of their size, with 80% going the right way.", "The polar phase's lattice constants, against measured ones of HfO2 with Ce, Y or Zr and of ZrO2: 0.6% off on 16 values (mark 1%). This met our marks.", "The HSE06 gap, against a film of Hf0.5Zr0.5O2: 6% too high on 1 value (mark 10%). This met our marks.", "The tetragonal phase's energy over the monoclinic's at 0 K, against the heats of that change in hot HfO2 and ZrO2: 28% too high on 2 values (mark 30%); the change is 98% off. This missed our marks.", "Whether the dopants with which one lab found a high remanent polarisation (Y, La, Sr, Ba, Nd, Sm and Er) favour polar over monoclinic HfO2, at 6.25%, more than those with a low one (Al, Ga, In, Mg, Co and Ni): 42 of 42 pairs go the right way. This met our marks. The order within either group wasn't tested.", "Which way HfO2's phases move with more Y, Sr, Ba, Mg or Ce, against experiment: 5 of 6 go the right way. This met our marks. The wrong one is Mg's.", "Other dopants weren't checked, nor the effects of vacancies or strain.", "VASP's r²SCAN+rVV10 differs by 6% on 23 energies (of 36 meV per formula unit on average).", "In undoped crystals, on 33 energies (of 47 meV per formula unit on average), the differences from the RPA are 6% for r²SCAN+rVV10, 33% for r²SCAN, 13% for PBEsol, 35% for LDA and 50% for HSE06.", "A doped cell's stress-free phases are searched twice, the second time harder. So a lower form may remain.", "Another quasi-random arrangement of the dopants changed 84 energies between phases by 24% on average, and 28 meV per formula unit at most."], "doubts": ["Some of these results are doubtful; see the notes after them."], "energy_over_the_polar_phase_meV_per_formula_unit": {"monoclinic (P2₁/c)": {"r²SCAN+rVV10": -50.2, "r²SCAN": -66.7, "PBEsol": -64.3, "LDA": -54.6, "HSE06": -76.9, "methods_agree_on_the_sign": "yes"}, "antipolar orthorhombic (Pbca)": {"r²SCAN+rVV10": -4.6, "r²SCAN": -1.7, "PBEsol": -1.4, "LDA": -2.9, "HSE06": 0.6, "methods_agree_on_the_sign": "too close to tell"}, "tetragonal (P4₂/nmc)": {"r²SCAN+rVV10": -17.2, "r²SCAN": -14.2, "PBEsol": -15.3, "LDA": -24.8, "HSE06": -15.6, "methods_agree_on_the_sign": "yes"}, "non-polar orthorhombic (Pbcn)": {"r²SCAN+rVV10": 65.3, "r²SCAN": 27.7, "PBEsol": 62.1, "HSE06": 8.1, "methods_agree_on_the_sign": "yes among these, but there is no value in LDA"}}, "lowest_of_these": {"r²SCAN+rVV10": "monoclinic", "r²SCAN": "monoclinic", "PBEsol": "monoclinic", "LDA": "monoclinic", "HSE06": "monoclinic"}, "r²SCAN+rVV10_over_the_polar_phase_in_two_other_quasi_random_arrangements_searched_once_meV_per_formula_unit": [{"monoclinic": -26.0, "antipolar": -19.2, "tetragonal": 14.6, "Pbcn": 61.5}, {"monoclinic": -47.3, "antipolar": -5.4, "tetragonal": -12.5, "Pbcn": 72.3}], "changes": {"from": "HfO2, stress-free", "the monoclinic (P2₁/c) phase's energy over the polar phase's, in meV per formula unit": {"r²SCAN+rVV10": -6.0, "r²SCAN": -5.0, "PBEsol": -3.5, "LDA": -5.0, "HSE06": -7.6, "methods_agree_on_the_sign": "yes"}, "the antipolar orthorhombic (Pbca) phase's energy over the polar phase's, in meV per formula unit": {"r²SCAN+rVV10": 15.2, "r²SCAN": 14.3, "PBEsol": 15.3, "LDA": 15.7, "HSE06": 14.0, "methods_agree_on_the_sign": "yes"}, "the tetragonal (P4₂/nmc) phase's energy over the polar phase's, in meV per formula unit": {"r²SCAN+rVV10": -98.5, "r²SCAN": -96.9, "PBEsol": -90.6, "LDA": -93.1, "HSE06": -92.8, "methods_agree_on_the_sign": "yes"}, "the non-polar orthorhombic (Pbcn) phase's energy over the polar phase's, in meV per formula unit": {"r²SCAN+rVV10": -0.6, "r²SCAN": 7.3, "PBEsol": -0.5, "HSE06": 12.2, "methods_agree_on_the_sign": "too close to tell among these, but there is no value in LDA"}, "the polar phase's gap, in eV": {"r²SCAN+rVV10": -0.41, "r²SCAN": -0.35, "PBEsol": -0.32, "LDA": -0.35, "HSE06": -0.38, "methods_agree_on_the_sign": "yes"}, "the polar phase's last filled and first empty levels, in eV": {"HSE06": [0.03, -0.35]}}, "phases": {"polar orthorhombic (Pca2₁)": {"search": "PET-MAD relaxed 171 starts, of which 165 kept this phase, and r²SCAN+rVV10 refined 18.", "r²SCAN+rVV10": {"a_b_c_A": [5.21, 5.029, 5.047], "volume_per_cation_site_A3": 33.06, "by_element": {"Be": {"coordination": 3.4, "bond_A": 1.632, "bader_charge_e": 1.76}, "Hf": {"coordination": 6.5, "bond_A": 2.12, "bader_charge_e": 2.73}, "O": {"coordination": 3.1, "bond_A": 2.073, "bader_charge_e": -1.38}}, "mean_anion_shifts_from_fluorite_A": {"tetragonal_along_a": 0.34, "polar_along_c": 0.22, "antipolar_along_c": 0.265}, "rms_shift_from_the_pure_phase_A": 0.23}, "r²SCAN": {"a_b_c_A": [5.228, 5.041, 5.062]}, "PBEsol": {"a_b_c_A": [5.208, 5.03, 5.047]}, "LDA": {"a_b_c_A": [5.158, 4.989, 5.004]}, "gap_eV": {"r²SCAN+rVV10": 4.57, "r²SCAN": 4.63, "PBEsol": 4.06, "LDA": 4.02, "HSE06": 5.76}, "lowest_sites_found": [{"what": "anion vacancy", "bonded_sites": ["Be", "Hf", "Hf"], "nearest_dopant_A": 2.0, "nearest_vacancy_A": 5.1}, {"what": "anion vacancy", "bonded_sites": ["Be", "Hf", "Hf", "Hf"], "nearest_dopant_A": 2.1, "nearest_vacancy_A": 5.1}]}, "monoclinic (P2₁/c)": {"search": "PET-MAD relaxed 171 starts, of which 171 kept this phase, and r²SCAN+rVV10 refined 13.", "r²SCAN+rVV10": {"a_b_c_A": [5.295, 5.11, 5.137], "angles_deg": [90.0, 90.0, 99.6], "volume_per_cation_site_A3": 34.26, "by_element": {"Be": {"coordination": 3.0, "bond_A": 1.561, "bader_charge_e": 1.76}, "Hf": {"coordination": 6.6, "bond_A": 2.119, "bader_charge_e": 2.72}, "O": {"coordination": 3.1, "bond_A": 2.067, "bader_charge_e": -1.37}}}, "r²SCAN": {"a_b_c_A": [5.314, 5.126, 5.145], "angles_deg": [90.0, 90.0, 99.7]}, "PBEsol": {"a_b_c_A": [5.293, 5.109, 5.139], "angles_deg": [90.0, 90.0, 99.8]}, "LDA": {"a_b_c_A": [5.242, 5.063, 5.101], "angles_deg": [90.0, 90.0, 99.8]}, "gap_eV": {"r²SCAN+rVV10": 4.31, "r²SCAN": 4.4, "PBEsol": 3.9, "LDA": 3.83, "HSE06": 5.49}, "last_filled_and_first_empty_levels'_shifts_from_the_polar_phase_eV": {"HSE06": [0.05, -0.21]}, "lowest_sites_found": [{"what": "anion vacancy", "bonded_sites": ["Be", "Hf", "Hf"], "nearest_dopant_A": 2.1, "nearest_vacancy_A": 2.8}, {"what": "anion vacancy", "bonded_sites": ["Be", "Hf", "Hf"], "nearest_dopant_A": 2.0, "nearest_vacancy_A": 2.8}]}, "antipolar orthorhombic (Pbca)": {"search": "PET-MAD relaxed 171 starts, of which 170 kept this phase, and r²SCAN+rVV10 refined 18.", "r²SCAN+rVV10": {"a_b_c_A": [5.187, 5.008, 5.064], "volume_per_cation_site_A3": 32.88, "by_element": {"Be": {"coordination": 3.0, "bond_A": 1.571, "bader_charge_e": 1.76}, "Hf": {"coordination": 6.6, "bond_A": 2.124, "bader_charge_e": 2.73}, "O": {"coordination": 3.1, "bond_A": 2.07, "bader_charge_e": -1.38}}}, "r²SCAN": {"a_b_c_A": [5.199, 5.024, 5.079]}, "PBEsol": {"a_b_c_A": [5.188, 5.008, 5.064]}, "LDA": {"a_b_c_A": [5.145, 4.964, 5.019]}, "gap_eV": {"r²SCAN+rVV10": 4.52, "r²SCAN": 4.56, "PBEsol": 4.0, "LDA": 3.96, "HSE06": 5.68}, "last_filled_and_first_empty_levels'_shifts_from_the_polar_phase_eV": {"HSE06": [0.01, -0.07]}, "lowest_sites_found": [{"what": "anion vacancy", "bonded_sites": ["Be", "Hf", "Hf", "Hf"], "nearest_dopant_A": 2.2, "nearest_vacancy_A": 2.9}, {"what": "anion vacancy", "bonded_sites": ["Be", "Hf", "Hf"], "nearest_dopant_A": 2.0, "nearest_vacancy_A": 2.9}]}, "tetragonal (P4₂/nmc)": {"search": "PET-MAD relaxed 179 starts, of which 174 kept this phase, and r²SCAN+rVV10 refined 18.", "r²SCAN+rVV10": {"a_b_c_A": [5.14, 5.052, 5.057], "volume_per_cation_site_A3": 32.83, "by_element": {"Be": {"coordination": 3.4, "bond_A": 1.611, "bader_charge_e": 1.76}, "Hf": {"coordination": 6.5, "bond_A": 2.126, "bader_charge_e": 2.73}, "O": {"coordination": 3.1, "bond_A": 2.078, "bader_charge_e": -1.38}}, "rms_shift_from_the_pure_phase_A": 0.36, "share_of_Hf_and_Zr_with_eight_bonds_of_those_that_vacancies_allow": 0.53}, "r²SCAN": {"a_b_c_A": [5.158, 5.066, 5.071]}, "PBEsol": {"a_b_c_A": [5.135, 5.053, 5.056]}, "LDA": {"a_b_c_A": [5.082, 5.022, 5.002]}, "gap_eV": {"r²SCAN+rVV10": 4.6, "r²SCAN": 4.63, "PBEsol": 4.07, "LDA": 4.03, "HSE06": 5.76}, "last_filled_and_first_empty_levels'_shifts_from_the_polar_phase_eV": {"HSE06": [0.07, 0.07]}, "lowest_sites_found": [{"what": "anion vacancy", "bonded_sites": ["Be", "Hf", "Hf", "Hf"], "nearest_dopant_A": 2.1, "nearest_vacancy_A": 3.2}, {"what": "anion vacancy", "bonded_sites": ["Be", "Hf", "Hf", "Hf"], "nearest_dopant_A": 2.1, "nearest_vacancy_A": 3.2}]}, "non-polar orthorhombic (Pbcn)": {"search": "PET-MAD relaxed 299 starts, of which 178 kept this phase, and r²SCAN+rVV10 refined 5.", "r²SCAN+rVV10": {"a_b_c_A": [5.606, 4.968, 5.159], "volume_per_cation_site_A3": 35.92, "by_element": {"Be": {"coordination": 3.0, "bond_A": 1.564, "bader_charge_e": 1.76}, "Hf": {"coordination": 5.7, "bond_A": 2.076, "bader_charge_e": 2.73}, "O": {"coordination": 2.7, "bond_A": 2.028, "bader_charge_e": -1.38}}}, "r²SCAN": {"a_b_c_A": [5.646, 4.967, 5.181]}, "PBEsol": {"a_b_c_A": [5.61, 4.971, 5.156]}, "gap_eV": {"r²SCAN+rVV10": 4.6, "r²SCAN": 4.7, "PBEsol": 4.25, "HSE06": 5.83}, "last_filled_and_first_empty_levels'_shifts_from_the_polar_phase_eV": {"HSE06": [-0.12, -0.05]}, "lowest_sites_found": [{"what": "anion vacancy", "bonded_sites": ["Be", "Hf", "Hf"], "nearest_dopant_A": 2.0, "nearest_vacancy_A": 5.1}, {"what": "anion vacancy", "bonded_sites": ["Be", "Hf", "Hf"], "nearest_dopant_A": 2.0, "nearest_vacancy_A": 5.1}]}}, "r²SCAN+rVV10_structure_of_the_polar_phase": {"cell_A": [[10.42, 0.0, 0.0], [0.0, 10.057, 0.0], [0.0, 0.0, 10.095]], "fractional_positions": {"Be": "0.0474 0.9094 0.0085; 0.2006 0.5221 0.3123", "Hf": "0.0129 0.0116 0.4929; 0.0226 0.2889 0.2644; 0.9823 0.2416 0.7547; 0.0277 0.5213 0.0023; 0.0099 0.5136 0.5061; 0.9844 0.7475 0.2439; 0.9828 0.7485 0.7518; 0.2245 0.0167 0.2385; 0.2266 0.0093 0.7505; 0.2599 0.2399 0.9804; 0.2651 0.2374 0.4963; 0.2333 0.5099 0.7436; 0.2707 0.7415 0.9949; 0.2590 0.7416 0.4898; 0.5169 0.0092 0.0008; 0.5068 0.0012 0.5040; 0.5062 0.2359 0.2582; 0.4845 0.2430 0.7475; 0.5134 0.5150 0.9901; 0.5064 0.5071 0.4908; 0.4753 0.7379 0.2438; 0.4803 0.7441 0.7413; 0.7332 0.9932 0.2634; 0.7344 0.0141 0.7540; 0.7680 0.2567 0.9952; 0.7668 0.2392 0.4975; 0.7343 0.5072 0.2435; 0.7329 0.5124 0.7441; 0.7668 0.7435 0.9948; 0.7641 0.7396 0.5004", "O": "0.1486 0.1844 0.1367; 0.1174 0.1453 0.3756; 0.1306 0.1425 0.6190; 0.1277 0.1597 0.8629; 0.1046 0.4494 0.1859; 0.1680 0.3997 0.4151; 0.0660 0.4108 0.6781; 0.1881 0.4183 0.9281; 0.1156 0.6884 0.1061; 0.1082 0.6406 0.3720; 0.1316 0.6452 0.6199; 0.1201 0.6458 0.8658; 0.0545 0.9315 0.1649; 0.1740 0.9064 0.4096; 0.0657 0.9089 0.6687; 0.1763 0.9103 0.9272; 0.3945 0.1414 0.1209; 0.3662 0.1013 0.3698; 0.3809 0.1092 0.6225; 0.3682 0.1013 0.8718; 0.4224 0.3424 0.4084; 0.3174 0.3435 0.6680; 0.4279 0.3469 0.9211; 0.3897 0.6166 0.1090; 0.3439 0.5994 0.3597; 0.3793 0.6074 0.6133; 0.3686 0.6087 0.8625; 0.3187 0.8565 0.1670; 0.4290 0.8330 0.4265; 0.3152 0.8448 0.6694; 0.4333 0.8463 0.9200; 0.6653 0.1359 0.1312; 0.6161 0.1332 0.3828; 0.6324 0.1467 0.6272; 0.6105 0.1500 0.8808; 0.5691 0.3994 0.1622; 0.6724 0.3955 0.4112; 0.5647 0.4106 0.6684; 0.6819 0.4139 0.9193; 0.6359 0.6419 0.1203; 0.6081 0.6360 0.3670; 0.6286 0.6441 0.6172; 0.6163 0.6496 0.8679; 0.5622 0.9109 0.1813; 0.6743 0.9026 0.4331; 0.5651 0.9135 0.6802; 0.6821 0.9129 0.9292; 0.8688 0.1095 0.3594; 0.8815 0.1056 0.6209; 0.8554 0.1247 0.8745; 0.8436 0.3366 0.1756; 0.9282 0.3462 0.4351; 0.8153 0.3454 0.6729; 0.9376 0.3522 0.9291; 0.8823 0.6037 0.1260; 0.8591 0.6048 0.3748; 0.8807 0.6114 0.6255; 0.8661 0.6093 0.8725; 0.8152 0.8403 0.1742; 0.9244 0.8451 0.4233; 0.8132 0.8427 0.6802; 0.9366 0.8421 0.9312"}}, "notes_on_the_results": {"doubts": ["The cell that is listed as tetragonal is so only on average. It has distorted with the cell's own period, and only 53% of the Hf and Zr that could have eight bonds keep them. An undistorted tetragonal phase would lie higher.", "In LDA, the Pbcn phase relaxed to a structure nearer to the tetragonal phase. It ended 0.36 Å rms from the pure tetragonal phase, with 4 atoms over 0.7 Å from its sites, and 19% of the way to the polar phase."]}, "run_times": ["one phase's search with PET-MAD, and its r²SCAN+rVV10 relaxations in our DFT code, 20 runs (94 atoms): 714 to 5,682 s each on 8 vCPUs (AMD EPYC, Intel Xeon).", "tighter r²SCAN+rVV10 relaxations of the phases in our DFT code, 15 runs (94 atoms): 79 to 347 s each on 8 vCPUs (AMD EPYC, Intel Xeon).", "r²SCAN+rVV10 single points in our DFT code, with a search for lower electronic states and Bader charges (94 atoms): 2,462 s on 8 vCPUs (Intel Xeon).", "the phases, bands and saddle relaxed again in r²SCAN, in our DFT code, with steps from PET-MAD (94 atoms): 4,197 s on 8 vCPUs (Intel Xeon).", "tighter r²SCAN relaxations of the phases in our DFT code (94 atoms): 615 s on 8 vCPUs (Intel Xeon).", "r²SCAN single points in our DFT code, with a search for lower electronic states (94 atoms): 858 s on 8 vCPUs (Intel Xeon).", "the phases, bands and saddle relaxed again in PBEsol, in our DFT code, with steps from PET-MAD (94 atoms): 1,551 s on 8 vCPUs (AMD EPYC).", "tighter PBEsol relaxations of the phases in our DFT code (94 atoms): 446 s on 8 vCPUs (Intel Xeon).", "PBEsol single points in our DFT code, with a search for lower electronic states (94 atoms): 214 s on 8 vCPUs (AMD EPYC).", "the phases, bands and saddle relaxed again in LDA, in our DFT code, with steps from PET-MAD (94 atoms): 2,883 s on 8 vCPUs (Intel Xeon).", "tighter LDA relaxations of the phases in our DFT code (94 atoms): 332 s on 8 vCPUs (Intel Xeon).", "LDA single points in our DFT code, with a search for lower electronic states (94 atoms): 176 s on 8 vCPUs (AMD EPYC).", "HSE06 single points in our DFT code, with a search for lower electronic states (94 atoms): 5,615 s on 16 vCPUs (AMD EPYC).", "r²SCAN+rVV10 single points in our DFT code, with a search for lower electronic states, 3 runs (94 atoms): 266 to 575 s each on 8 vCPUs (AMD EPYC, Intel Xeon).", "HSE06 single points in our DFT code, with a search for lower electronic states (94 atoms): 65 s on one H100."]}